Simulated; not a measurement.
{"formula": "Y6As3PSe2", "space_group": "C2/m", "property": "orbital make-up of the electronic states", "method": {"name": "r²SCAN, with Löwdin's projections of the states", "program": "our DFT code", "known_error": "In our tests on 61 crystals, our DFT code and VASP agreed within 0.05 eV on a centre and 1 point on a share nine times in ten, but another choice of orbitals often changes a share by 10 to 60% of itself, and typically moves a centre by 0.1 eV, or by 0.3 for an early metal's d and 0.7 for a metal's p."}, "notes": ["Our DFT code projects the states on free atoms' orbitals, made orthogonal by Löwdin's method, and our own script averages over energy, so counts and shares are approximate.", "A shell's centre is the mean energy of the middle 80% of its filled states, over all its element's atoms, and its marks are the means around their 10% and 90% points. Its count includes its share of the bonds, so a formally empty shell has one too.", "Energies are from the Fermi level, and states are counted down to −17 eV. A shell may have gaps between its marks, so its centre is a mean and needn't be a level. Weight in a distant band can pull a mark far out, and the centre too.", "Densities of states are of both spins, and are converged to about 5%, except beside narrow peaks and in dips. Those at the Fermi level are averaged over about 0.1 eV, so beside a steep edge they take in its tail.", "The rest of the states lies in shells that aren't named, such as most elements' outer s, or in no orbital, as between the atoms. Most metals' empty p shells aren't projected on, so their neighbours' counts and shares take in part of that weight.", "The d shell of Y is wide enough to take in part of the neighbours' states, so its weight in the filled states and at the Fermi level can be too high.", "These states are calculated without spin–orbit coupling, which would split Se 4p."], "structure": {"cell": {"a": 17.81, "b": 4.082, "c": 8.183, "beta": 103.17}, "sites": [["Y", "4i", 0.1627, 0, 0.0904], ["Y", "4i", 0.1633, 0, 0.5743], ["Y", "4i", 0.4976, 0, 0.7421], ["As", "2a", 0, 0, 0], ["As", "4i", 0.3313, 0, 0.6663], ["P", "2c", 0, 0, 0.5], ["Se", "4i", 0.3325, 0, 0.1644]], "relaxed_in": "r²SCAN", "starting_structure": "a calculated one from the Alexandria database"}, "values": {"filled_shells": {"Y 4d": {"electrons_per_atom": 2.0, "centre_eV": null, "lower_mark_eV": null, "upper_mark_eV": -0.9}, "As 4s": {"electrons_per_atom": 1.5, "centre_eV": -11.29, "lower_mark_eV": -11.6, "upper_mark_eV": -10.7}, "As 4p": {"electrons_per_atom": 4.0, "centre_eV": -3.15, "lower_mark_eV": -4.5, "upper_mark_eV": -2.2}, "P 3p": {"electrons_per_atom": 4.0, "centre_eV": -3.19, "lower_mark_eV": -4.4, "upper_mark_eV": -2.2}, "Se 4p": {"electrons_per_atom": 4.7, "centre_eV": -4.81, "lower_mark_eV": -5.7, "upper_mark_eV": -3.3}}, "states_at_the_fermi_level_per_eV_per_atom": 0.27, "mean_states_per_eV_per_atom_in_ranges_from_the_fermi_level": {"−1.5 to 0 eV": 0.12, "−0.3 to 0 eV": 0.24, "0 to 0.3 eV": 0.29, "0 to 1.5 eV": 0.44}, "shares_at_the_fermi_level_percent": {"Y 4d": 82, "As 4p": 7, "Se 4p": 4, "P 3p": 2, "the rest": 5}, "states_at_the_fermi_level_per_eV_per_atom_of_its_element": {"Y 4d": 0.44, "As 4s": 0.002, "As 4p": 0.071, "P 3p": 0.062, "Se 4p": 0.062}}, "ground_state": {"method": "r²SCAN", "program": "our DFT code", "energy_above_hull_meV_per_atom": 9, "magnetic_order": "none"}, "notes_on_the_results": {"notes": ["Part of Y 4d lies far down, among the s bands, which pull its lower mark down to −9.7 eV, and can pull its centre too, which comes out at −3.72 eV, so neither is given as a value.", "Within 1.5 eV of the Fermi level the density of states, per eV and atom and averaged over about 0.1 eV, is highest (0.70) at the upper end of that range. Within 1.5 eV of the Fermi level it is lowest (0.021) at −1.30 eV."]}, "run_times": {"this_property": ["Our DFT code, r²SCAN single point with density of states (12 atoms, 405 k-points, 2,601-point k-mesh for the density of states): 2.2 min on 16 vCPUs (AMD EPYC)."]}}